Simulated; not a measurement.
{"formula": "ScTiCu4Sn2", "space_group": "P4/mmm", "property": "magnetic moments under pressure", "method": {"name": "r²SCAN, from cells of slightly less and more volume with the shape and atoms relaxed, at 0 K", "program": "dft", "known_error": "In our tests of r²SCAN on three strongly magnetic metals, the net moment's fall with pressure was within 12% of the measured one in two of them, but three times too small in YFe₂, and in 29 crystals whose d ln m/d ln V was 1 or more, another meta-GGA found no magnetic order in half, and typically differed by a factor of two in the rest."}, "notes": ["The values leave out spin–orbit coupling."], "caution": "The crystal's structure or ground state is in some doubt; see the notes after the results.", "values": {"log_moment_slope_with_log_volume": 5.67, "hydrostatic_bulk_modulus_GPa": 116}, "structure": {"cell": {"a": 4.46, "c": 6.285}, "sites": [["Sc", "1a", 0, 0, 0], ["Ti", "1d", 0.5, 0.5, 0.5], ["Cu", "4i", 0, 0.5, 0.2583], ["Sn", "1b", 0, 0, 0.5], ["Sn", "1c", 0.5, 0.5, 0]], "relaxed_in": "r²SCAN", "starting_structure": "a calculated one from the Open Quantum Materials Database"}, "ground_state": {"method": "r²SCAN", "program": "dft", "energy_above_hull_meV_per_atom": 117, "magnetic_order": "antiferromagnetic"}, "notes_on_the_results": {"notes": ["With 2% less and more volume (steps of 0.02 in ln V), and the shape and atoms relaxed, in the same magnetic order, the pressure changes by +2.44 and −2.21 GPa, which is a bulk modulus of 116 GPa. Each 1% of volume changes a by 0.34% and c by 0.33%.", "The integral of the spin density's size, which is 0.12 μB per atom, changes by −11.83% when squeezed and by +10.85% when stretched, so d ln m/d ln V is 5.67.", "The remaining notes are on the crystal's structure and ground state.", "Only some starts reach its moments, and DFT often gives such a metal moments that the real one lacks, so this one's may not be real."]}, "run_times": {"this_property": ["r²SCAN relaxation in a fixed cell, 5 runs (16 atoms, 360 k-points, spin-polarised): from 22 s (1 step) to 41 s (3 steps) on 16 vCPUs (Intel Xeon), summing to 2.7 min."]}}